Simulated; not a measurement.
{"formula": "MgCdSe2", "space_group": "P3m1", "property": "band gap", "method": {"name": "HSE06, without phonons or spin–orbit coupling, but for the values that name the coupling", "program": "dft", "known_error": "In our tests on 150 semiconductors to which it gave 1 to 4 eV, HSE06 missed the measured gap by 0.3 eV on average, and was up to about 1 eV too narrow in ionic ones."}, "notes": ["The change that spin–orbit coupling makes to the gap is from HSE06 made self-consistent with it.", "In our tests on 16 gaps under 4 eV, HSE06 with the coupling was 0.2 eV narrower than measured on average, and it can be 1 eV narrower in an ionic crystal."], "caution": "The crystal's structure or ground state is in some doubt; see the notes after the results.", "structure": {"cell": {"a": 4.071, "c": 6.84}, "sites": [["Mg", "1a", 0, 0, 0], ["Cd", "1b", "1/3", "2/3", 0.4689], ["Se", "1b", "1/3", "2/3", 0.8419], ["Se", "1c", "2/3", "1/3", 0.2776]], "relaxed_in": "r²SCAN+rVV10", "starting_structure": "a calculated one from the Alexandria database"}, "values": {"band_gap_eV": 2.0, "gap_type": "direct", "valence_top_at": "Γ", "conduction_bottom_at": "Γ", "least_direct_gap_eV": 2.0, "band_gap_with_spin_orbit_eV": 1.86, "least_direct_gap_with_spin_orbit_eV": 1.86}, "ground_state": {"method": "r²SCAN+rVV10", "program": "dft", "energy_above_hull_meV_per_atom": 72, "band_gap_eV": 1.64, "magnetic_order": "none"}, "notes_on_the_results": {"notes": ["The remaining notes are on the crystal's structure and ground state.", "Another structure of this formula, one built by analogy in space group P-4m2, lies 58 meV per atom below the crystal."]}, "run_times": {"this_property": ["HSE06 single point (4 atoms, 144 k-points): 10 s on 16 vCPUs (AMD EPYC).", "r²SCAN+SOC single point with band energies (4 atoms, 75 k-points, with a search for the band edges over many further k-points): 5 s on 16 vCPUs (AMD EPYC).", "HSE06+SOC single point (4 atoms, 144 k-points): 49 s on 16 vCPUs (AMD EPYC).", "r²SCAN single point, 2 runs (4 atoms): 6 s (144 k-points) and 8 s (450 k-points) on 4 vCPUs (AMD EPYC).", "r²SCAN single point with band energies, 2 runs (4 atoms, 144 k-points): 6 s (bands at 4 k-points) and 9 s (bands at 82 k-points) on 4 vCPUs (AMD EPYC).", "Together these used 19 vCPU-minutes."]}}